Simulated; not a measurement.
{"formula": "Ca5Cr3O13", "space_group": "P1", "property": "electric field gradients and quadrupole couplings", "method": {"name": "r²SCAN+U (U = 1 eV on Cr)", "program": "dft", "known_error": "In our tests on 74 crystals, none a known magnet or with a U, 83 quadrupole couplings lay typically 10% from the measured ones, but small ones can be far off, and in four salts with nearly degenerate d orbitals Fe's Mössbauer splittings were mostly 1.6 to 3 times too large."}, "notes": ["The gradients are for atoms at rest. Vzz is the tensor's principal value of largest size. A coupling is the size of eQVzz/h, for the isotope's tabulated quadrupole moment Q (Stone, IAEA, INDC(NDS)-0833, 2021). A site's number counts its element's sites in the structure's order.", "The gradients are those of the magnetic state, whose order, uneven filling of the orbitals or slight distortion can give a site a gradient or an asymmetry that the structure's symmetry forbids. Where it makes a site's atoms differ, the largest is given. An NQR line leaves out the hyperfine field of that order, which would split it.", "The remaining notes are on the crystal's structure and ground state.", "r²SCAN+U can choose the wrong magnetic order, or give one to a crystal that really has none.", "With a U, an order of the d orbitals can distort a crystal far more than it really does."], "caution": "Some of these results are doubtful; see the notes after them.", "values": {"sites": {"Ca1": {"Vzz_1e21_V_per_m2": 4.49, "asymmetry": 0.78, "isotope": "43Ca", "quadrupole_coupling_size_MHz": 4.43, "highest_NQR_line_MHz": 0.889}, "Ca2": {"Vzz_1e21_V_per_m2": -3.84, "asymmetry": 0.69, "isotope": "43Ca", "quadrupole_coupling_size_MHz": 3.79, "highest_NQR_line_MHz": 0.77}, "Ca3": {"Vzz_1e21_V_per_m2": -4.88, "asymmetry": 0.65, "isotope": "43Ca", "quadrupole_coupling_size_MHz": 4.81, "highest_NQR_line_MHz": 0.986}, "Ca4": {"Vzz_1e21_V_per_m2": -3.13, "asymmetry": 0.31, "isotope": "43Ca", "quadrupole_coupling_size_MHz": 3.09, "highest_NQR_line_MHz": 0.655}, "Ca5": {"Vzz_1e21_V_per_m2": -3.23, "asymmetry": 0.36, "isotope": "43Ca", "quadrupole_coupling_size_MHz": 3.19, "highest_NQR_line_MHz": 0.674}, "Ca6": {"Vzz_1e21_V_per_m2": 4.54, "asymmetry": 0.75, "isotope": "43Ca", "quadrupole_coupling_size_MHz": 4.48, "highest_NQR_line_MHz": 0.903}, "Ca7": {"Vzz_1e21_V_per_m2": -3.93, "asymmetry": 0.7, "isotope": "43Ca", "quadrupole_coupling_size_MHz": 3.88, "highest_NQR_line_MHz": 0.789}, "Ca8": {"Vzz_1e21_V_per_m2": -4.8, "asymmetry": 0.77, "isotope": "43Ca", "quadrupole_coupling_size_MHz": 4.74, "highest_NQR_line_MHz": 0.952}, "Ca9": {"Vzz_1e21_V_per_m2": -3.06, "asymmetry": 0.17, "isotope": "43Ca", "quadrupole_coupling_size_MHz": 3.02, "highest_NQR_line_MHz": 0.646}, "Ca10": {"Vzz_1e21_V_per_m2": -3.05, "asymmetry": 0.31, "isotope": "43Ca", "quadrupole_coupling_size_MHz": 3.01, "highest_NQR_line_MHz": 0.638}, "Cr1": {"Vzz_1e21_V_per_m2": -0.9, "asymmetry": 0.71, "isotope": "53Cr", "quadrupole_coupling_size_MHz": 3.26, "highest_NQR_line_MHz": 1.76}, "Cr2": {"Vzz_1e21_V_per_m2": 8.35, "asymmetry": 0.55, "isotope": "53Cr", "quadrupole_coupling_size_MHz": 30.3, "highest_NQR_line_MHz": 15.9}, "Cr3": {"Vzz_1e21_V_per_m2": -7.59, "asymmetry": 0.85, "isotope": "53Cr", "quadrupole_coupling_size_MHz": 27.5, "highest_NQR_line_MHz": 15.3}, "Cr4": {"Vzz_1e21_V_per_m2": -1.03, "asymmetry": 0.52, "isotope": "53Cr", "quadrupole_coupling_size_MHz": 3.75, "highest_NQR_line_MHz": 1.96}, "Cr5": {"Vzz_1e21_V_per_m2": 8.99, "asymmetry": 0.41, "isotope": "53Cr", "quadrupole_coupling_size_MHz": 32.6, "highest_NQR_line_MHz": 16.8}, "Cr6": {"Vzz_1e21_V_per_m2": 9.26, "asymmetry": 0.2, "isotope": "53Cr", "quadrupole_coupling_size_MHz": 33.6, "highest_NQR_line_MHz": 16.9}, "O1": {"Vzz_1e21_V_per_m2": -3.36, "asymmetry": 0.78, "Vzz_axis": "at 90° to its shortest bond (to Cr)", "isotope": "17O", "quadrupole_coupling_size_MHz": 2.08, "highest_NQR_line_MHz": 0.571}, "O2": {"Vzz_1e21_V_per_m2": 3.15, "asymmetry": 0.23, "Vzz_axis": "towards a neighbouring Cr", "isotope": "17O", "quadrupole_coupling_size_MHz": 1.95, "highest_NQR_line_MHz": 0.578}, "O3": {"Vzz_1e21_V_per_m2": 3.99, "asymmetry": 0.94, "Vzz_axis": "towards a neighbouring Cr", "isotope": "17O", "quadrupole_coupling_size_MHz": 2.47, "highest_NQR_line_MHz": 0.659}, "O4": {"Vzz_1e21_V_per_m2": 4.26, "asymmetry": 0.95, "Vzz_axis": "towards a neighbouring Cr", "isotope": "17O", "quadrupole_coupling_size_MHz": 2.64, "highest_NQR_line_MHz": 0.704}, "O5": {"Vzz_1e21_V_per_m2": 3.2, "asymmetry": 0.5, "Vzz_axis": "towards a neighbouring Cr", "isotope": "17O", "quadrupole_coupling_size_MHz": 1.98, "highest_NQR_line_MHz": 0.569}, "O6": {"Vzz_1e21_V_per_m2": -4.97, "asymmetry": 0.48, "Vzz_axis": "at 90° to its shortest bond (to Cr)", "isotope": "17O", "quadrupole_coupling_size_MHz": 3.07, "highest_NQR_line_MHz": 0.885}, "O7": {"Vzz_1e21_V_per_m2": -4.68, "asymmetry": 0.75, "Vzz_axis": "at 90° to its shortest bond (to Cr)", "isotope": "17O", "quadrupole_coupling_size_MHz": 2.9, "highest_NQR_line_MHz": 0.799}, "O8": {"Vzz_1e21_V_per_m2": 3.09, "asymmetry": 0.51, "Vzz_axis": "towards a neighbouring Cr", "isotope": "17O", "quadrupole_coupling_size_MHz": 1.91, "highest_NQR_line_MHz": 0.548}, "O9": {"Vzz_1e21_V_per_m2": -4.32, "asymmetry": 0.63, "Vzz_axis": "at 89° to its shortest bond (to Cr)", "isotope": "17O", "quadrupole_coupling_size_MHz": 2.67, "highest_NQR_line_MHz": 0.751}, "O10": {"Vzz_1e21_V_per_m2": 3.36, "asymmetry": 0.94, "Vzz_axis": "towards a neighbouring Cr", "isotope": "17O", "quadrupole_coupling_size_MHz": 2.08, "highest_NQR_line_MHz": 0.556}, "O11": {"Vzz_1e21_V_per_m2": 1.19, "asymmetry": 0.17, "Vzz_axis": "along a", "isotope": "17O", "quadrupole_coupling_size_MHz": 0.734, "highest_NQR_line_MHz": 0.219}, "O12": {"Vzz_1e21_V_per_m2": 3.13, "asymmetry": 0.28, "Vzz_axis": "towards a neighbouring Cr", "isotope": "17O", "quadrupole_coupling_size_MHz": 1.94, "highest_NQR_line_MHz": 0.573}, "O13": {"Vzz_1e21_V_per_m2": 3.78, "asymmetry": 0.98, "isotope": "17O", "quadrupole_coupling_size_MHz": 2.34, "highest_NQR_line_MHz": 0.621}, "O14": {"Vzz_1e21_V_per_m2": 4.42, "asymmetry": 0.93, "Vzz_axis": "towards a neighbouring Cr", "isotope": "17O", "quadrupole_coupling_size_MHz": 2.74, "highest_NQR_line_MHz": 0.733}, "O15": {"Vzz_1e21_V_per_m2": 3.85, "asymmetry": 0.06, "Vzz_axis": "towards a neighbouring Cr", "isotope": "17O", "quadrupole_coupling_size_MHz": 2.38, "highest_NQR_line_MHz": 0.715}, "O16": {"Vzz_1e21_V_per_m2": -3.99, "asymmetry": 0.43, "Vzz_axis": "along a", "isotope": "17O", "quadrupole_coupling_size_MHz": 2.47, "highest_NQR_line_MHz": 0.716}, "O17": {"Vzz_1e21_V_per_m2": 3.08, "asymmetry": 0.55, "Vzz_axis": "towards a neighbouring Cr", "isotope": "17O", "quadrupole_coupling_size_MHz": 1.91, "highest_NQR_line_MHz": 0.544}, "O18": {"Vzz_1e21_V_per_m2": -4.13, "asymmetry": 0.79, "Vzz_axis": "at 88° to its shortest bond (to Cr)", "isotope": "17O", "quadrupole_coupling_size_MHz": 2.56, "highest_NQR_line_MHz": 0.701}, "O19": {"Vzz_1e21_V_per_m2": -4.92, "asymmetry": 0.56, "Vzz_axis": "at 90° to its shortest bond (to Cr)", "isotope": "17O", "quadrupole_coupling_size_MHz": 3.04, "highest_NQR_line_MHz": 0.866}, "O20": {"Vzz_1e21_V_per_m2": -5.11, "asymmetry": 0.4, "Vzz_axis": "at 89° to its shortest bond (to Cr)", "isotope": "17O", "quadrupole_coupling_size_MHz": 3.16, "highest_NQR_line_MHz": 0.921}, "O21": {"Vzz_1e21_V_per_m2": -4.52, "asymmetry": 0.82, "Vzz_axis": "at 90° to its shortest bond (to Cr)", "isotope": "17O", "quadrupole_coupling_size_MHz": 2.8, "highest_NQR_line_MHz": 0.762}, "O22": {"Vzz_1e21_V_per_m2": 3.14, "asymmetry": 0.51, "Vzz_axis": "towards a neighbouring Cr", "isotope": "17O", "quadrupole_coupling_size_MHz": 1.94, "highest_NQR_line_MHz": 0.557}, "O23": {"Vzz_1e21_V_per_m2": -4.0, "asymmetry": 0.9, "Vzz_axis": "at 88° to its shortest bond (to Cr)", "isotope": "17O", "quadrupole_coupling_size_MHz": 2.48, "highest_NQR_line_MHz": 0.666}, "O24": {"Vzz_1e21_V_per_m2": 3.8, "asymmetry": 0.08, "Vzz_axis": "towards a neighbouring Cr", "isotope": "17O", "quadrupole_coupling_size_MHz": 2.35, "highest_NQR_line_MHz": 0.704}, "O25": {"Vzz_1e21_V_per_m2": 1.44, "asymmetry": 0.32, "Vzz_axis": "along a", "isotope": "17O", "quadrupole_coupling_size_MHz": 0.893, "highest_NQR_line_MHz": 0.263}, "O26": {"Vzz_1e21_V_per_m2": 3.43, "asymmetry": 0.96, "Vzz_axis": "towards a neighbouring Cr", "isotope": "17O", "quadrupole_coupling_size_MHz": 2.12, "highest_NQR_line_MHz": 0.564}}}, "structure": {"cell": {"a": 6.941, "b": 9.585, "c": 9.742, "alpha": 118.99, "beta": 90.02, "gamma": 90.1}, "sites": [["Ca", "1a", 0, 0, 0], ["Ca", "1a", 0, 0.784, 0.5622], ["Ca", "1a", 0.0012, 0.2202, 0.7601], ["Ca", "1a", 0.2488, 0.6767, 0.097], ["Ca", "1a", 0.2506, 0.329, 0.4478], ["Ca", "1a", 0.4973, 0.0067, 0.5424], ["Ca", "1a", 0.5001, 0.2229, 0.9802], ["Ca", "1a", 0.5026, 0.7869, 0.7836], ["Ca", "1a", 0.7488, 0.3331, 0.4545], ["Ca", "1a", 0.7517, 0.6741, 0.0956], ["Cr", "1a", 0.0003, 0.3774, 0.1797], ["Cr", "1a", 0.0036, 0.5959, 0.7393], ["Cr", "1a", 0.5, 0.4134, 0.8081], ["Cr", "1a", 0.4998, 0.6278, 0.3659], ["Cr", "1a", 0.5009, 0.9757, 0.1521], ["Cr", "1a", 0.9949, 0.03, 0.392], ["O", "1a", 0.0009, 0.8311, 0.2741], ["O", "1a", 0.0018, 0.5037, 0.1116], ["O", "1a", 0.0054, 0.393, 0.6383], ["O", "1a", 0.1901, 0.0873, 0.5118], ["O", "1a", 0.1921, 0.264, 0.1197], ["O", "1a", 0.1986, 0.6524, 0.6746], ["O", "1a", 0.3031, 0.3556, 0.8706], ["O", "1a", 0.3089, 0.7414, 0.4273], ["O", "1a", 0.3087, 0.9151, 0.0309], ["O", "1a", 0.4962, 0.3242, 0.6099], ["O", "1a", 0.4995, 0.0034, 0.7638], ["O", "1a", 0.4993, 0.5003, 0.4328], ["O", "1a", 0.4995, 0.6159, 0.9092], ["O", "1a", 0.5014, 0.8647, 0.2465], ["O", "1a", 0.5019, 0.5335, 0.1713], ["O", "1a", 0.5028, 0.1712, 0.2819], ["O", "1a", 0.6888, 0.7439, 0.4314], ["O", "1a", 0.692, 0.9157, 0.0297], ["O", "1a", 0.6987, 0.3593, 0.8715], ["O", "1a", 0.8037, 0.0963, 0.514], ["O", "1a", 0.804, 0.6503, 0.6764], ["O", "1a", 0.8108, 0.262, 0.1138], ["O", "1a", 0.9967, 0.1413, 0.2987], ["O", "1a", 0.997, 0.473, 0.3741], ["O", "1a", 0.999, 0.0035, 0.7796], ["O", "1a", 0.9988, 0.6843, 0.9377]], "relaxed_in": "r²SCAN+U (U = 1 eV on Cr)", "starting_structure": "a calculated one from the Materials Project"}, "ground_state": {"method": "r²SCAN+U", "program": "dft", "energy_above_hull_meV_per_atom": 37, "magnetic_order": "ferromagnetic", "kind_of_order_is_decided_in_this_method": false}, "notes_on_the_results": {"notes": ["By Löwdin's projections, O19's p orbital along the axis of Vzz holds 1.72 electrons, and the two across it 1.57 each on average; O20's p orbital along the axis of Vzz holds 1.72 electrons, and the two across it 1.57 each on average; O6's p orbital along the axis of Vzz holds 1.72 electrons, and the two across it 1.57 each on average. These counts move charge from anions to cations, so they compare only between sites with like neighbours, and to about 0.03 electron. In our tests an imbalance of under 0.2 electron followed the gradient poorly.", "Where the asymmetry is near 1, Vzz's sign and axis say little.", "The remaining notes are on the crystal's structure and ground state.", "The crystal's structure is within 0.1 Å of space group Pm.", "The crystal's relaxation began in space group P2_1/m with 42 atoms in the primitive cell, and didn't keep that symmetry.", "The magnetic order is undecided, since the lowest states are too close to rank with confidence.", "The electrons with a U may settle in several states, and this is the lowest that a search found in this cell.", "In our tests on oxides of tetravalent or pentavalent Cr, so narrow a gap in r²SCAN with a U was typically a quarter of HSE06's. So it may be several times too narrow, though the only one that we could set against measurement was too wide."]}, "run_times": {"this_property": ["r²SCAN+U single point with electric field gradients (42 atoms, 72 k-points, spin-polarised): 3.3 min on 16 vCPUs (AMD EPYC).", "r²SCAN+U single point (42 atoms, 72 k-points, spin-polarised): 4.4 min on 16 vCPUs (AMD EPYC).", "Together these used 2.1 vCPU-hours."]}}